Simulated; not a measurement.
{"conductor": "Ta (bcc)", "boundary": "Σ17 (530)[001] symmetric tilt boundary", "disorientation_deg": 28.1, "series": ["The resistance of grain boundaries in Ta (bcc): symmetric tilt about [001]", "The resistance of the Σ17 (530)[001] symmetric tilt boundary in cubic conductors"], "method": "Landauer transmission at zero bias between two semi-infinite perfect crystals, from plane-wave PAW DFT in our DFT code, in r²SCAN, PBEsol, LAK (the meta-GGA of Lebeda, Aschebrock and Kümmel) and PBEsol+SOC (with spin–orbit coupling), all on one structure. The junction's potential comes from a slab of 86 atoms, with about 15 Å or more of each crystal, k-points that span 38 Å or more, a Gaussian smearing of 0.1 eV and no search for lower electronic states. Each crystal's potential comes from a bulk run of its own. The plane waves fade out smoothly around 330 eV in r²SCAN, 300 eV in PBEsol, 570 eV in LAK and 300 eV in PBEsol+SOC. The conductance per area, G, is averaged over the electrons' energies at 300 K, with the atoms at rest, and is summed over 724 inequivalent k-points in r²SCAN, which the program refined. With G₁ and G₂ the perfect crystals' ballistic conductances, the specific resistance is 1/G − (1/G₁ + 1/G₂)/2, a formula that takes the arriving electrons' directions to be randomised. 1 fΩ m² is 10⁻¹⁵ Ω m². In r²SCAN, PBEsol, LAK and PBEsol+SOC we left out the program's second self-consistent run, at 300 K and on refined k-points.", "structure_found_by": "The clean boundary is flat, ordered and at 0 K. 1,182 trials on interatomic potentials, ranked by the learned potential PET-MAD, proposed its forms. r²SCAN relaxed the best in a periodic bicrystal, whose boundaries are about 13 Å apart, and this is the lowest that ended soundly, or the simplest that ties with it. It was then set between two perfect crystals at r²SCAN's lattice, which were held at the offset of that bicrystal's grains, and r²SCAN relaxed the 19 Å between them again, in a slab with about 7 Å or more of each.", "tests": "On 15 ordered grain boundaries in 11 conductors, 25 Å of each crystal in the slab changed the resistance by at most 0.5%. Relaxing a region about 10 Å thicker around each of those boundaries changed its resistance by at most 2%. As a second code, SIESTA with TBtrans repeated 200 of our smaller ordered boundaries in PBEsol, on the same structures and by the same formula. Of those, 95 had a guest, and 183 were drawn at random. It gave no result on 2 more. Our DFT code's whole resistance differed from SIESTA's by a median 1.3%, and by at most 20%.", "lab_check": "This method missed its lab check. As a share of what measured polycrystals show for each boundary crossed, which is itself uncertain by up to twofold, the median resistance of clean coincidence boundaries was about 90% in Al, 20% in Cu and 20% in Ni. Against less certain measurements it was about 50% in Au and 80% in Mo. Aluminium's coherent twin resisted 9 times as much as in its one measurement, in each of two programs. Earlier studies by this method missed too, as real boundaries in bulk metals resisted more than the calculated ones.", "results": {"r²SCAN": {"specific_resistance_fOhm_m2": 0.648, "conductance_per_fOhm_m2": 0.8167, "perfect_crystal's_ballistic_conductance_per_fOhm_m2": 1.73, "percent_of_channels_reflected": 52.9, "program's_estimate_of_the_k_sum's_error_in_the_conductance_percent": 0.8}, "PBEsol": {"specific_resistance_fOhm_m2": 0.612, "conductance_per_fOhm_m2": 0.8511, "perfect_crystal's_ballistic_conductance_per_fOhm_m2": 1.78, "percent_of_channels_reflected": 52.1, "program's_estimate_of_the_k_sum's_error_in_the_conductance_percent": 0.9}, "LAK": {"specific_resistance_fOhm_m2": 0.715, "conductance_per_fOhm_m2": 0.7578, "perfect_crystal's_ballistic_conductance_per_fOhm_m2": 1.65, "percent_of_channels_reflected": 54.2, "program's_estimate_of_the_k_sum's_error_in_the_conductance_percent": 0.8}, "PBEsol+SOC": {"specific_resistance_fOhm_m2": 0.624, "conductance_per_fOhm_m2": 0.8408, "perfect_crystal's_ballistic_conductance_per_fOhm_m2": 1.77, "percent_of_channels_reflected": 52.4, "program's_estimate_of_the_k_sum's_error_in_the_conductance_percent": 0.9}}, "range_across_methods_as_percent_of_their_mean": 15.7, "resistivity_that_one_such_boundary_across_a_line_every_10_nm_would_add_uOhm_cm": {"r²SCAN": 6.48, "PBEsol": 6.12, "LAK": 7.15, "PBEsol+SOC": 6.24}, "copper_calculated_likewise": {"boundary": "Σ5 (210)[001] symmetric tilt boundary", "specific_resistance_fOhm_m2": {"r²SCAN": 0.142, "PBEsol": 0.14, "LAK": 0.146}, "this_boundary's_over_that": {"r²SCAN": 4.6, "PBEsol": 4.4, "LAK": 4.9}}, "the_boundary": {"about": "In r²SCAN, for the clean boundary in the periodic bicrystal. A bond joins atoms within 3.99 Å. An atom is disturbed if its neighbours lie, as a root mean square, over a tenth of the shortest bond from their places in either grain.", "lattice_constants_A": [3.305, 3.305, 3.305], "energy_J_m2": 1.417, "excess_volume_A3_per_A2": 0.2, "repeat's_area_A2": 31.8, "the_boundary's_plane_is": "a glide plane", "disturbed_atoms_per_nm2": 31.4, "net_bonds_missing_per_nm2": 6.3, "shortest_distances_A": {"bicrystal": {"Ta–Ta": 2.61}, "bulk": {"Ta–Ta": 2.86}}}, "its_electrons": {"method": "r²SCAN", "percent_reflected_at_0.15_eV_below_the_Fermi_level_at_it_and_0.15_eV_above": [54, 53, 53], "least_and_most_Bader_charge_e": {"between_the_crystals": {"Ta": [-0.12, 0.09]}, "in_the_lower_crystal": {"Ta": 0.0}}}, "structure": {"repeat_in_the_plane_A": [[3.3048, 0.0, 0.0], [1.6524, 9.6351, 0.0]], "lower_crystal": {"fills_the_heights_below_A": 3.502, "vectors_A": [[3.3048, 0.0, 0.0], [1.6524, 9.6351, 0.0], [1.6524, 2.2671, 0.5668]], "atoms_A": [["Ta", 3.718, 7.226, 6.619]]}, "atoms_between_A": [["Ta", 3.714, 5.53, 3.785], ["Ta", 2.066, 7.797, 4.342], ["Ta", 2.069, 0.424, 4.932], ["Ta", 3.717, 2.69, 5.482], ["Ta", 2.059, 4.961, 6.055], ["Ta", 3.71, 7.217, 6.622], ["Ta", 2.065, 9.482, 7.185], ["Ta", 2.081, 2.106, 7.766], ["Ta", 3.721, 4.387, 8.282], ["Ta", 2.023, 6.635, 8.94], ["Ta", 3.69, 8.923, 9.405], ["Ta", 0.48, 1.538, 10.115], ["Ta", 2.13, 3.829, 10.466], ["Ta", 3.549, 6.093, 11.329], ["Ta", 1.902, 8.397, 11.566], ["Ta", 2.359, 1.095, 12.559], ["Ta", 0.733, 3.449, 12.663], ["Ta", 3.212, 8.266, 13.814], ["Ta", 1.532, 5.913, 13.917], ["Ta", 2.728, 3.579, 14.911], ["Ta", 1.07, 1.275, 15.147], ["Ta", 4.608, 8.647, 16.01], ["Ta", 2.958, 6.356, 16.362], ["Ta", 1.212, 4.106, 17.072], ["Ta", 2.85, 1.818, 17.537], ["Ta", 2.895, 9.204, 18.195], ["Ta", 1.255, 6.923, 18.711], ["Ta", 2.891, 4.664, 19.292], ["Ta", 1.231, 2.4, 19.854], ["Ta", 2.885, 0.144, 20.422], ["Ta", 2.89, 7.508, 20.995], ["Ta", 1.243, 5.241, 21.544], ["Ta", 2.892, 2.98, 22.134], ["Ta", 1.235, 0.712, 22.691]], "upper_crystal": {"fills_the_heights_above_A": 22.975, "vectors_A": [[-3.3048, 0.0, 0.0], [-1.6524, -9.6351, 0.0], [-1.6524, -2.2671, 0.5668]], "atoms_A": [["Ta", 1.239, 2.409, 19.857]]}}, "run_times": ["r²SCAN relaxation between two leads, in our DFT code (58 atoms): 101 s on 32 vCPUs (Intel Xeon).", "r²SCAN transmission in our DFT code (86 atoms): 86 s on one H100.", "PBEsol transmission in our DFT code (86 atoms): 73 s on one H100.", "LAK transmission in our DFT code (86 atoms): 95 s on one H100.", "PBEsol+SOC transmission in our DFT code (86 atoms): 377 s on one H100."]}